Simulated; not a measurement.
{"formula": "Ni5AuSe8", "space_group": "F-43m", "property": "Bader charges", "method": {"name": "r²SCAN, with Bader's analysis of the density", "program": "our DFT code", "known_error": "In our tests on over 100 crystals, our DFT code's and VASP's mean charges of an element differed by 0.01 e in the median, and by about 0.3 e at most, in perchlorates, where our DFT code's match a calculation with all the electrons."}, "notes": ["Sites are numbered by element in the order of the structure's list, and are given only where an element's atoms differ by 0.05 e or more.", "A Bader charge is not an oxidation state: in a salt it's usually smaller, and in an alloy it also counts how the atoms share the space.", "Our own script averages the atoms' charges, and gives any maximum of the density on a bond between two like atoms of a non-metal or metalloid to those atoms.", "Electrons between the atoms, as in an electride, count as an atom's unless the density has a maximum there.", "The values leave out spin–orbit coupling.", "The remaining notes are on the crystal's structure and ground state.", "Without a U, r²SCAN can turn an insulating sulfide or selenide with moments into a metal, as r²SCAN did GaV₄S₈ in our tests, though most such metals had no gap in HSE06 either.", "r²SCAN can give a metal moments that are too large, or that the real one lacks, and can choose the wrong order."], "values": {"mean_charges_e": {"Ni": 0.53, "Au": 0.03, "Se": -0.33}, "charges_of_unlike_sites_e": {"Ni1": 0.44, "Ni2": 0.55, "Se1": -0.25, "Se2": -0.42}, "mean_basin_volumes_Å3": {"Ni": 11.5, "Au": 24.2, "Se": 22.5}}, "structure": {"cell": {"a": 10.157}, "sites": [["Ni", "4a", 0, 0, 0], ["Ni", "16e", 0.6258, 0.6258, 0.6258], ["Au", "4c", 0.25, 0.25, 0.25], ["Se", "16e", 0.3908, 0.3908, 0.3908], ["Se", "16e", 0.8663, 0.8663, 0.8663]], "relaxed_in": "r²SCAN", "starting_structure": "a calculated one from the Alexandria database"}, "ground_state": {"method": "r²SCAN", "program": "our DFT code", "energy_above_hull_meV_per_atom": 35, "magnetic_order": "ferrimagnetic"}, "run_times": {"this_property": ["Our DFT code, r²SCAN single point with Bader charges (14 atoms, 7×7×7 k-mesh, spin-polarised): 2.8 min on 4 vCPUs (AMD EPYC)."]}}